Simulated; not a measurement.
{"formula": "Hf5Sb3", "space_group": "Pnma", "property": "Bader charges", "method": {"name": "r²SCAN, with Bader's analysis of the density", "program": "our DFT code", "known_error": "In our tests on over 100 crystals, our DFT code's and VASP's mean charges of an element differed by 0.01 e in the median, and by about 0.3 e at most, in perchlorates, where our DFT code's match a calculation with all the electrons."}, "notes": ["Sites are numbered by element in the order of the structure's list, and are given only where an element's atoms differ by 0.05 e or more.", "A Bader charge is not an oxidation state: in a salt it's usually smaller, and in an alloy it also counts how the atoms share the space.", "Our own script averages the atoms' charges, and gives any maximum of the density on a bond between two like atoms of a non-metal or metalloid to those atoms.", "Electrons between the atoms, as in an electride, count as an atom's unless the density has a maximum there.", "The values leave out spin–orbit coupling.", "The remaining notes are on the crystal's structure and ground state.", "A real form can lie above another if it is made at high pressure or temperature. DFT can also misrank two forms, as r²SCAN puts rutile above anatase, and hcp Co above bcc."], "caution": "The crystal's structure or ground state is in some doubt; see the notes after the results.", "structure": {"cell": {"a": 7.416, "b": 8.773, "c": 10.772}, "sites": [["Hf", "4c", 0.028, 0.25, 0.0113], ["Hf", "4c", 0.1956, 0.25, 0.2765], ["Hf", "4c", 0.363, 0.25, 0.7853], ["Hf", "8d", 0.1977, 0.0569, 0.5621], ["Sb", "4c", 0.4197, 0.25, 0.045], ["Sb", "8d", 0.0754, 0.0087, 0.826]], "relaxed_in": "r²SCAN", "starting_structure": "a calculated one from the Materials Project"}, "values": {"mean_charges_e": {"Hf": 1.03, "Sb": -1.71}, "charges_of_unlike_sites_e": {"Hf1": 0.84, "Hf2": 1.2, "Hf3": 1.09, "Hf4": 1.0, "Sb1": -1.83, "Sb2": -1.65}, "mean_basin_volumes_Å3": {"Hf": 17.4, "Sb": 29.4}}, "ground_state": {"method": "r²SCAN", "program": "our DFT code", "energy_above_hull_meV_per_atom": 20, "magnetic_order": "none"}, "notes_on_the_results": {"notes": ["The remaining notes are on the crystal's structure and ground state.", "The crystal lies 20 meV per atom above another structure of this formula, one built by analogy with a form of Hf₅Si₂Sb, in space group I4/mcm."]}, "run_times": {"this_property": ["Our DFT code, r²SCAN single point with Bader charges (32 atoms, 144 k-points): 68 s on 16 vCPUs (AMD EPYC)."]}}